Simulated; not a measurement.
{"formula": "V4W3Ru", "space_group": "Pmmm", "property": "Mössbauer parameters", "of": {"nucleus": "99Ru"}, "method": {"name": "r²SCAN", "program": "dft", "known_error": "In our tests its isomer shifts missed 11 measured ones by 0.06 mm/s on average, of a range of 1.9."}, "notes": ["The parameters are for atoms at rest. Velocities are for the γ ray of 89.4 keV. The coupling is eQVzz, for the excited level's tabulated quadrupole moment Q of +231 mb (Stone, IAEA, INDC(NDS)-0833, 2021).", "The isomer shift is against Ru metal, from the density at the nucleus by a straight line that is fitted to the measured shifts of 11 sites. Four of those are complex ions, which we calculated in salts of our own choice. We haven't compared this nucleus's calculated couplings with measured ones.", "Spin–orbit coupling is left out, which can move the gradients at and beside W. In our tests it moved some heavy elements' by next to nothing, and Bi's in Bi₂Se₃ by over half."], "structure": {"cell": {"a": 3.043, "b": 4.315, "c": 8.614}, "sites": [["V", "1a", 0, 0, 0], ["V", "1c", 0, 0, 0.5], ["V", "2r", 0, 0.5, 0.2535], ["W", "1f", 0.5, 0.5, 0], ["W", "2s", 0.5, 0, 0.2527], ["Ru", "1h", 0.5, 0.5, 0.5]], "relaxed_in": "r²SCAN", "starting_structure": "a calculated one from the Alexandria database"}, "values": {"sites": {"Ru": {"isomer_shift_mm_per_s": 0.11, "quadrupole_coupling_mm_per_s": 0.51, "Vzz_1e21_V_per_m2": 6.55, "asymmetry": 0.21, "Vzz_axis": "along a"}}}, "ground_state": {"method": "r²SCAN", "program": "dft", "energy_above_hull_meV_per_atom": 21, "magnetic_order": "none"}, "notes_on_the_results": {"notes": ["By Löwdin's projections, Ru's d orbitals hold 7.31 electrons, and dxy + dx²−y² − (dxz + dyz)/2 − dz² is +0.03, with z along the axis of Vzz. These counts move charge from anions to cations, so they compare only between sites with like neighbours, and to about 0.03 electron. A positive imbalance makes Vzz more positive, but uneven p orbitals, which aren't counted, often outweigh it."]}, "run_times": {"this_property": ["r²SCAN single point with electric field gradients, 2 runs (8 atoms): 14 s (1,632 k-points) and 27 s (3,458 k-points) on 16 vCPUs (AMD EPYC).", "r²SCAN single point (8 atoms, 704 k-points): 33 s on 4 vCPUs (AMD EPYC).", "Together these used 13 vCPU-minutes."]}}